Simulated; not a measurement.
{"layers_of": "C6H6", "formula": "C6H6", "series": "Only the coverage changes.", "abbreviations": {"C6H6": "benzene, C6H6"}, "face": "C49-TiSi₂(021)", "about": "Part of a network of reactions for the thermal atomic layer deposition of TiSi2 on itself. The slab was cut from the crystal at rev-vdW-DF2's lattice (a = 3.537, b = 13.585, c = 3.572 Å), and is 8.6 Å thick, with its lowest 56% of atoms held and Si outermost. In rev-vdW-DF2 it had the lowest surface energy, by only 0.1%, of 34 endings of 9 low-index faces that aren't polar, each in its smallest cell, at chemical potentials midway between those of the film's equilibria with its two neighbouring solids. In rev-vdW-DF2's tests of this slab with Cl, CO and an adatom, a finer k-mesh than the energies' moved an energy of adsorption by up to 0.010 eV (0.7%), a wider cell (where the site was the same) by 0.01 eV (0.8%), and more held layers by 0.04 eV (3.3%), where the percentages are of those energies' mean size. By rev-vdW-DF2's static energies this ending would take up more Si even at the film's Si-poor limit, so a lone fragment here binds to a face that would probably be partly covered. The solid TiSi2 of a cycle's reactions is the usual form, against which this one's static energy is -0.015 eV an atom in rev-vdW-DF2. The film is taken to be this form of the crystal, though it may grow in another, or be amorphous.", "method": "Plane-wave PAW DFT in our DFT code. rev-vdW-DF2 made the structures and vibrations, from starts that learned potentials proposed, and r²SCAN+rVV10, optB88-vdW and RPBE are single points on those structures. optB88-vdW is close kin to rev-vdW-DF2, so their agreement shows little. RPBE has no dispersion, so it binds large fragments too weakly, to the slab and to each other. A star marks what is adsorbed. Energies are electronic, with no zero-point energy unless they say so. PET-MAD ran with D3 dispersion. The slab is Ti30Si60, with its lowest 50 atoms held, in a cell of 1.36 nm² by 27.5 Å, with a dipole correction. Its k-mesh is 2×2 shifted for structures and 3×3 for energies, which are extrapolated from a Gaussian smearing of 0.2 eV. Each energy had a search for lower electronic states. rev-vdW-DF2's also tested for a magnet, and the other methods have spin only where it found one. Each layer is the lowest that was found with every copy whole and touching the slab, and with no atom of the slab over about 1.8 Å from its site. It has to repeat with the cell, so an order that doesn't fit is missed. Copies may not come within bonding distance, of about 1.25 single bonds, except by metal, Si or B atoms, or as bare P. Nothing here tests a layer against breaking up, or against a compound of the film. The cell holds only a few copies, and some counts can't pack evenly in it. So where the binding jumps, and by how much, depends on the cell as well as on the ligand. ", "known_errors": ["Against 9 binding energies of H, O and small molecules on Ru, Rh and Ir, derived from measurements, the mean absolute error was 0.33 eV (29% of the mean size) in rev-vdW-DF2, 0.49 (43%) in r²SCAN+rVV10, 0.33 (29%) in optB88-vdW and 0.29 (25%) in RPBE. In rev-vdW-DF2, all of them were too strong. RPBE's error is mostly that of NH₃ and two alkanes, which it binds too weakly or not at all. In rev-vdW-DF2, 7 differences between them of over 0.2 eV (0.61 on average) were 25% off, and 100% had the right sign. So rev-vdW-DF2 missed our pass mark (0.2 eV and 25%, with differences under 50% off and 85% right in sign). Trends between faces are barely tested. No measured case had a halogen, a precursor or a large ligand, or was on Mo or a compound.", "Against the 7 densest layers seen in vacuum on Ru and Rh, the mean absolute error was 0.10 of a layer (17% of the mean size) in rev-vdW-DF2, 0.14 (23%) in r²SCAN+rVV10, 0.10 (17%) in optB88-vdW and 0.08 (14%) in RPBE. Ours end where one more molecule binds by under 30 kT, partly at assumed temperatures, and Cl's and Br's were 56% and 31% too dense in rev-vdW-DF2, though slow sticking may limit the measured ones. Against 2 measured falls of binding with coverage on Ru, the mean absolute error was 0.18 eV (41% of the mean size) in rev-vdW-DF2, 0.15 (34%) in r²SCAN+rVV10, 0.18 (40%) in optB88-vdW and 0.07 (16%) in RPBE. So rev-vdW-DF2 met our pass mark (20% in the layers, and 0.2 eV and 50% in the falls). No measured case was of a large ligand, or on Mo or a compound.", "For 42 random fragments and faces, a search twice as long from another seed differed by 0.010 eV a copy on average over 216 counts (4% of their mean change with coverage), and 0.24 at worst, where no atom of the slab had moved by over 0.8 Å. Where one had, it was 0.037 eV a copy on average over 69 counts (11% of their mean change with coverage), and 0.23 at worst.", "In 54 random cases with no spin in the narrower cells, VASP's r²SCAN+rVV10 gave the changes in a copy's mean energy with coverage within 0.011 eV of this program's on average (2.4% of their mean size), and 0.05 eV at worst."], "search": "At each count the learned potential PET-MAD began 80 to 96 relaxations, of ordered and random arrangements and of changes to the lowest. Another learned potential also ranked the lowest, with short anneals. DFT relaxed up to 5 of each count, and a lower one may exist.", "reaction": "C6H6(g) → C6H6*", "how_to_read": "A further copy's energy is the mean for those added since the row before. Structures have z from the clean slab's highest atom, and leave out H. Distances between copies leave out H.", "clean_face_in_rev-vdW-DF2": {"sides_Å": [[11.71, 0.0], [-1.65, 11.59]], "repeats_of_its_smallest_cell": 5, "work_function_eV": 4.95, "highest_atoms_Å": "Si 8.72 1.95 -2.32; Si 6.04 4.27 -2.32; Si 9.74 11.22 -2.32; Si 0.70 8.90 -2.32; Si 3.37 6.58 -2.32; Si 4.95 11.10 -1.83; Si 3.93 1.83 -1.83; Si 7.62 8.78 -1.83; Si 10.29 6.46 -1.83; Si 1.26 4.14 -1.83; Ti 3.24 9.13 -1.30; Ti 0.57 11.44 -1.30; Ti 5.91 6.81 -1.30; Ti 8.58 4.49 -1.31; Ti 11.25 2.17 -1.31; Ti 6.46 2.05 -1.03; Ti 3.79 4.37 -1.03; Ti 7.48 11.32 -1.03; Ti 10.16 9.00 -1.03; Ti 1.12 6.68 -1.03; Si 4.80 0.13 -0.28; Si 2.12 2.45 -0.28; Si 5.81 9.41 -0.28; Si 8.49 7.08 -0.28; Si -0.55 4.76 -0.28; Si 0.87 9.10 0.00; Si 9.91 11.42 0.00; Si 3.55 6.78 0.00; Si 6.22 4.46 0.00; Si 8.89 2.14 0.00"}, "layers": [{"copies": 1, "per_nm²": 0.7, "each_further_copy_eV": {"rev-vdW-DF2": -0.49, "r²SCAN+rVV10": -0.51, "optB88-vdW": -0.58, "RPBE": 0.18, "range": "0.76 eV, 173% of their mean size (0.09 eV without RPBE)", "signs": "differ, but only by RPBE's"}, "in_rev-vdW-DF2": {"copies_by_their_bonds": {"no bond to the slab": 1}, "mean_bader_charge_e": 0.03, "work_function_eV": 4.65, "largest_move_of_a_slab_atom_Å": 0.01, "structure_Å": "C 0.93 -2.08 3.27; C 0.25 -0.86 3.22; C 0.96 0.33 3.07; C 2.36 0.31 2.98; C 3.04 -0.91 3.04; C 2.32 -2.10 3.18"}}, {"copies": 2, "per_nm²": 1.5, "each_further_copy_eV": {"rev-vdW-DF2": -0.5, "r²SCAN+rVV10": -0.5, "optB88-vdW": -0.62, "RPBE": 0.21, "range": "0.83 eV, 181% of their mean size (0.12 eV without RPBE)", "signs": "differ, but only by RPBE's"}, "mean_of_all_copies_eV": {"rev-vdW-DF2": -0.49, "r²SCAN+rVV10": -0.51, "optB88-vdW": -0.6, "RPBE": 0.19}, "in_rev-vdW-DF2": {"copies_by_their_bonds": {"no bond to the slab": 2}, "to_the_nearest_other_copy_Å": "4.34", "mean_bader_charge_e": 0.01, "work_function_eV": 4.54, "largest_move_of_a_slab_atom_Å": 0.02, "structure_Å": "C 8.90 3.16 3.23; C 9.82 4.20 3.09; C 9.37 5.52 3.01; C 8.01 5.80 3.09; C 7.09 4.75 3.23; C 7.54 3.43 3.30; C 1.22 8.36 3.33; C 1.70 7.05 3.40; C 3.07 6.81 3.27; C 3.96 7.87 3.06; C 3.47 9.18 2.99; C 2.10 9.42 3.12"}}, {"copies": 3, "per_nm²": 2.2, "each_further_copy_eV": {"rev-vdW-DF2": -0.47, "r²SCAN+rVV10": -0.48, "optB88-vdW": -0.62, "RPBE": 0.24, "range": "0.86 eV, 190% of their mean size (0.15 eV without RPBE)", "signs": "differ, but only by RPBE's"}, "mean_of_all_copies_eV": {"rev-vdW-DF2": -0.48, "r²SCAN+rVV10": -0.5, "optB88-vdW": -0.61, "RPBE": 0.21}, "in_rev-vdW-DF2": {"copies_by_their_bonds": {"no bond to the slab": 3}, "to_the_nearest_other_copy_Å": "3.66 to 3.72", "mean_bader_charge_e": -0.01, "work_function_eV": 4.51, "largest_move_of_a_slab_atom_Å": 0.03, "structure_Å": "C 7.67 5.44 4.38; C 6.57 5.80 3.60; C 6.56 7.01 2.91; C 7.66 7.87 2.99; C 8.76 7.51 3.77; C 8.77 6.30 4.46; C 9.12 0.56 3.44; C 10.45 0.15 3.46; C 11.47 1.08 3.24; C 11.16 2.42 3.01; C 9.83 2.83 3.00; C 8.81 1.90 3.22; C 3.26 10.72 3.18; C 1.88 10.88 3.04; C 1.03 9.77 3.11; C 1.57 8.49 3.32; C 2.95 8.33 3.45; C 3.79 9.44 3.39"}}, {"copies": 4, "per_nm²": 2.9, "each_further_copy_eV": {"rev-vdW-DF2": -0.5, "r²SCAN+rVV10": -0.52, "optB88-vdW": -0.69, "RPBE": 0.44, "range": "1.13 eV, 210% of their mean size (0.19 eV without RPBE)", "signs": "differ, but only by RPBE's"}, "mean_of_all_copies_eV": {"rev-vdW-DF2": -0.49, "r²SCAN+rVV10": -0.5, "optB88-vdW": -0.63, "RPBE": 0.27}, "in_rev-vdW-DF2": {"copies_by_their_bonds": {"no bond to the slab": 4}, "to_the_nearest_other_copy_Å": "3.55 to 3.77", "mean_bader_charge_e": -0.02, "work_function_eV": 4.58, "largest_move_of_a_slab_atom_Å": 0.03, "structure_Å": "C 0.36 9.19 4.30; C -0.61 9.62 3.40; C -1.50 8.71 2.83; C -1.41 7.35 3.16; C -0.44 6.92 4.07; C 0.44 7.84 4.64; C 8.59 1.55 4.05; C 9.50 2.31 3.30; C 9.21 3.63 2.98; C 8.01 4.21 3.39; C 7.10 3.45 4.13; C 7.39 2.13 4.46; C 5.11 10.05 2.94; C 6.33 9.43 3.24; C 6.37 8.08 3.58; C 5.18 7.34 3.62; C 3.97 7.95 3.32; C 3.93 9.31 2.98; C 3.57 3.81 2.79; C 3.93 2.46 2.88; C 3.00 1.52 3.30; C 1.71 1.93 3.65; C 1.35 3.27 3.56; C 2.28 4.22 3.13"}}], "denser_layers": "With 5 copies DFT's relaxations left no such layer: a copy rose out of contact with the slab (7 starts). So the last row is where the search ended, and a real layer may saturate before or after it.", "whether_the_methods_agree_on_further_copies": {"margin_eV": 0.05, "on_each_member's_sign": {"agree": 0, "disagree": 4}, "on_each_pair's_order": {"agree": 0, "disagree": 3, "too_close_to_tell": 3}}, "run_times": ["a search for a fragment's layers with the learned potential PET-MAD (174 atoms): 3,857 s on 16 vCPUs (Intel Xeon).", "anneals by molecular dynamics, and relaxations with a learned potential, and not DFT, 5 runs (102 to 150 atoms): 79 to 152 s each on one shared H100.", "relaxations with a learned potential, and not DFT, 5 runs (102 to 150 atoms): 2 to 4 s each on one shared H100.", "rev-vdW-DF2 relaxation of a slab in our DFT code, 26 runs (90 to 150 atoms): 52 to 1,430 s each on 16 vCPUs (AMD EPYC, Intel Xeon).", "rev-vdW-DF2 single point on a slab in our DFT code, with a search for lower electronic states, 6 runs (90 to 138 atoms): 22 to 1,230 s each on 16 vCPUs (AMD EPYC, Intel Xeon).", "r²SCAN+rVV10 single point on a slab in our DFT code, with a search for lower electronic states, 5 runs (90 to 138 atoms): 124 to 339 s each on 16 vCPUs (AMD EPYC, Intel Xeon).", "optB88-vdW single point on a slab in our DFT code, with a search for lower electronic states, 5 runs (90 to 138 atoms): 55 to 104 s each on 16 vCPUs (AMD EPYC, Intel Xeon).", "RPBE single point on a slab in our DFT code, with a search for lower electronic states, 5 runs (90 to 138 atoms): 38 to 57 s each on 16 vCPUs (AMD EPYC, Intel Xeon)."]}